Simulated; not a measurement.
{"formula": "Fe3O4", "space_group": "Fd-3m", "property": "the optical frequencies, with the atoms that move in each", "method": {"name": "lattice dynamics at Γ, starting from the crystal as relaxed in PBE0", "program": "Our DFT code for the ground state", "in_general": "The harmonic frequencies at the zone centre of the primitive cell are calculated in the ground state's own method and magnetic order, for a metal or an insulator. They leave out the longitudinal shift, anharmonicity and the rest of the zone, so they can't show that a crystal is stable. Against 15 or more crystals' measurements, r²SCAN's and HSE06's highest frequency was typically 2 or 3% off, more if soft. Our DFT code gives the force constants, or VASP the forces on displaced atoms, from which our own scripts take them. The scripts impose the crystal's symmetry and the acoustic sum rule, and find the modes."}, "structure": {"origin_choice": 2, "cell": {"a": 8.413}, "sites": [["Fe", "8a", 0.125, 0.125, 0.125], ["Fe", "16d", 0.5, 0.5, 0.5], ["O", "32e", 0.2545, 0.2545, 0.2545]], "relaxed_in": "PBE0", "starting_structure": "a measured one from the Crystallography Open Database"}, "values": {"lowest_optical_vibration_at_Γ_in_cm⁻¹": null, "highest_vibration_at_Γ_without_the_longitudinal_shift_in_cm⁻¹": null}, "notes_on_the_results": {"notes": ["Optical vibrations: no result. Its electrons found their state only from a start with a U, so the response's own runs could settle in another."]}}